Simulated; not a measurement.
{"formula": "NiPdPuO6", "space_group": "P-31c", "property": "Bader charges", "method": {"name": "r²SCAN+U (U = 2.4 eV on Ni and 1 eV on Pu), with Bader's analysis of the density", "program": "our DFT code", "known_error": "In our tests on over 100 crystals, our DFT code's and VASP's mean charges of an element differed by 0.01 e in the median, and by about 0.3 e at most, in perchlorates, where our DFT code's match a calculation with all the electrons."}, "notes": ["A Bader charge is not an oxidation state: in a salt it's usually smaller, and in an alloy it also counts how the atoms share the space.", "Our own script averages the atoms' charges, and gives any maximum of the density on a bond between two like atoms of a non-metal or metalloid to those atoms.", "The values leave out spin–orbit coupling.", "The remaining notes are on the crystal's structure and ground state.", "In our tests on oxides, the gap in r²SCAN with a U missed measured ones by 0.5 eV on average, and was about as often too wide as too narrow.", "With spin–orbit coupling a gap in r²SCAN+U is usually too narrow, so it needn't be nearer the real one than the gap without.", "r²SCAN+U can choose the wrong magnetic order, or give one to a crystal that really has none."], "caution": "The crystal's structure or ground state is in some doubt; see the notes after the results.", "structure": {"cell": {"a": 5.177, "c": 8.922}, "sites": [["Ni", "2b", 0, 0, 0], ["Pd", "2c", "1/3", "2/3", 0.25], ["Pu", "2d", "2/3", "1/3", 0.25], ["O", "12i", -0.0095, 0.332, 0.627]], "relaxed_in": "r²SCAN+U (U = 2.4 eV on Ni and 1 eV on Pu)", "starting_structure": "a calculated one from the Alexandria database"}, "values": {"mean_charges_e": {"Ni": 1.44, "Pd": 1.47, "Pu": 2.65, "O": -0.93}, "mean_basin_volumes_Å3": {"Ni": 9.0, "Pd": 10.9, "Pu": 13.7, "O": 11.7}}, "ground_state": {"method": "r²SCAN+U", "program": "our DFT code", "energy_above_hull_meV_per_atom": 162, "magnetic_order": "ferromagnetic"}, "notes_on_the_results": {"notes": ["The remaining notes are on the crystal's structure and ground state.", "The ground state's moments on plutonium are the spins alone, without the orbital moments that spin–orbit coupling brings. The real moments on plutonium, and their order, may be quite different, or they may vanish."]}, "run_times": {"this_property": ["Our DFT code, r²SCAN+U single point with Bader charges (18 atoms, 320 k-points, spin-polarised): 34 s on 16 vCPUs (Intel Xeon)."]}}